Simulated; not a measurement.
{"subject": "InAlP₂ with Cd on 12.5% of the In sites (1.4×10²¹ cm⁻³)", "series": ["Dopants on 12.5% of the In sites of InAlP₂ (1.4×10²¹ cm⁻³)", "Cd on In in InAlP₂"], "host": {"name": "InAlP₂", "space_group": "P-4m2", "conventional_vectors_ang": {"a": [0.0, -4.016, 0.0], "b": [4.016, 0.0, 0.0], "c": [0.0, 0.0, 5.694]}, "about": "Its lattice was relaxed beforehand in our DFT code, with r²SCAN. It's an ordered model of an alloy whose real crystals are usually disordered.", "conduction_edge_at": "M", "valence_edge_at": "Γ"}, "cell": {"about": "One neutral dopant in a periodic cell with the undoped lattice, so the dopants form an ordered array, all of them substitutional, with no pairs, clusters or compensating defects. It doesn't show whether so much can be dissolved, or how much of it would be active in a real sample. In particular, one neutral dopant can't form a negative DX centre by taking another's electron.", "formula": "In7Al8P16Cd", "nearest_dopants_apart_ang": 9.8, "vectors_ang": [[0.0, 8.033, 5.694], [8.033, 0.0, -5.694], [0.0, 8.033, -5.694]]}, "structure": {"method": "r²SCAN in VASP 6.6.1 (our patched build), on a k-mesh of 3×3×3, through Γ, with our own optimiser. PBEsol first relaxed 6 starts with no symmetry in a cell of 64 atoms: the dopant on its site, with its neighbours moved out or in, with a bond broken in either of two ways, and shaken. r²SCAN then relaxed the lowest few there, each with the symmetry that it nearly had, and the best once more with no symmetry and a bond stretched. The lowest, and up to three others that might be lower at this concentration, were then relaxed in this cell. A form with less symmetry is taken only if it's lower by about 0.03 eV. In r²SCAN, a dopant whose valence differs from the replaced atom's began with a moment, and unless one is given lost it, or was lower without it. A hybrid's own relaxation, which wasn't run, might trap a carrier that this leaves free.", "site": "In site, beside 4 P", "point_group": "-42m", "keeps_the_site's_symmetry": true, "dopant's_move_ang": 0.0, "bonds_ang": ["P 2.540", "P 2.540", "P 2.540", "P 2.540"], "the_replaced_atom's_bonds_ang": ["P 2.538", "P 2.538", "P 2.538", "P 2.538"], "atoms_near_the_dopant_ang": ["Cd 0.000 0.000 0.000", "P 0.000 1.996 1.572", "P -1.996 0.000 -1.572", "P 1.996 0.000 -1.572", "P 0.000 -1.996 1.572", "In 0.000 3.984 0.011", "In 3.984 0.000 -0.011", "In 0.000 -3.984 0.011", "In -3.984 0.000 -0.011", "Al 1.995 2.013 2.851", "Al -2.013 -1.995 -2.851", "Al 2.013 -1.995 -2.851", "Al -2.013 1.995 -2.851", "Al 2.013 1.995 -2.851", "Al -1.995 -2.013 2.851", "Al 1.995 -2.013 2.851", "Al -1.995 2.013 2.851"]}, "lattice_strain": {"method": "r²SCAN in VASP 6.6.1 (our patched build): the doped cell's stress, less the undoped cell's and corrected for the plane waves' cutoff and the forces left on its atoms, over the host's stiffness. This is the strain that would free the cell, to first order, averaged over the dopant's orientations. It includes the free carriers' own effect. The bands below are at the undoped lattice, and the gap's further change is the undoped host's under this strain, in r²SCAN.", "known_error": "Against measured lattices, for 17 dopants in Si, Ge, diamond, GaAs, GaSb and two oxides, the median error in the strain over the dopants' density was 0.25 Å³, or 9%, with every sign right, which passed our check. In those oxides, Nb's in SrTiO₃ was 1% too large, and Sn's in In₂O₃ 37% too small. It has no layered host.", "mean_linear_strain_percent": -0.04, "by_axis_percent": {"across c": -0.331, "along c": 0.541}, "linear_strain_over_the_dopants'_density_ang3": -0.3, "gap's_further_change_eV": -0.032}, "bands": {"method": "Each method is a self-consistent run in VASP 6.6.1 (our patched build) on the structure above, with a Gaussian smearing of 0.08 eV and no spin–orbit coupling. Our own script unfolds its orbitals by projecting them on the host's Bloch states. A doped cell's band edge is where most of the weight of the host's edge state has gone, so the dopant's own states may lie in the gap beyond it. Where the dopant splits degenerate states, an edge or valley is the mean of those that fold onto one k-point of the cell. Changes are from the same cell with no dopant, and an edge's own shift is against the mean potential at the cores of the host's atoms beyond the dopant's neighbours. A share on an atom is that of the weight within all the atoms' spheres. Carriers count as free where over half of their orbital (or 35%, if that gives a whole number of them) lies on the host's few states nearest the edge, or nearly all on its nearest dozen, and the edge itself holds some. Two filled orbitals that share one such state evenly count as one. The plane waves reach 330 eV, with the PAW files Al_GW, Cd_GW, In_d_GW and P_GW. The undoped host's Fermi surface for that many carriers comes from fine k-meshes of its primitive cell, in the same method, at 0 K, and gives the rigid bands' values. The unfolded band's shift and slope at 4 pairs of k-points then give the values with the dopant, and those with the same carriers in a uniform background in its place. Those points lie away from the array's Bragg planes, on HSE06's surface for the nearest of 0.5, 1, 2 or 3 carriers in the cell. An ordered array also slows an orbital just by mixing in the host's states that it folds nearby, as a random alloy wouldn't. So the slope is divided by that which the same mixture of up to 14 of the nearest would have in the rigid bands. The Fermi level and the edges keep the array's repulsion between those states, except among nearly level ones, whose mean is taken. The optical mass is ne²/ε₀ωp², with ωp unscreened, so a measured plasma edge lies lower by about √ε∞. It has no enhancement by phonons. None of these functionals has the carriers' dynamical screening, which narrows a real doped crystal's gap, and only the hybrid has part of their exchange. The array folds host states near the valence edge onto each other, and the dopant's self-consistent potential mixes them. The scattering potential is the root-mean-square matrix element between those that first become nearly level, about 0.21 eV from the edge and 0.78 Å⁻¹ apart, times the cell's volume. Where a second band is nearly level at the same wavevector, the mean includes the element with it too, which may be zero by symmetry. In the Born approximation the rate of scattering between them goes as its square. It isn't a mobility, and says nothing of scattering between other states. It's left out where the dopant mixes them strongly with further levels.", "known_error": "The masses missed our check against measured plasma energies: for 10 pairs of host and dopant, HSE06's median error was 32%, and the meta-GGAs' 19 to 34%. In HSE06, Mo in In₂O₃ got no mass, and counts as a miss. P in Ge was within 1%, Sn in In₂O₃ about 10% too light, C in GaAs 45% too heavy, and Nb in SrTiO₃ 65% too light. Two labs' masses for Al in ZnO themselves differ by a factor of 1.8. The rise of the absorption edge, or of the Fermi level over the valence edge, missed our check: for 10 donors in oxides and GaN, HSE06's was always above the measured one, by a median of 0.24 eV, or 82%, and the meta-GGAs' by 0.23 to 0.29 eV. It had the right order in 39 of the 41 pairs of one lab's samples that differ by over 0.05 eV. The gap's narrowing by carriers missed our check: for Si in β-Ga₂O₃ and Zn in GaAs, HSE06 gave only about 12% of that inferred from measurements, and the meta-GGAs about 5%. In our tests on F in ZnO and Al in Si, a cutoff of 620 eV with finer grids moved the meta-GGAs' change of gap, Fermi level and mass by at most 1%. For Al in 54 atoms of Si, a finer k-mesh moved HSE06's by 3%, 1% and under 1%. The array's shape matters. For 147 dopants in two shapes of cell, scaled to one concentration, r²SCAN's change of gap differed by a median of 0.012 eV (28% of it), and for one in ten by over 0.04 eV, or more than its own size. Between two shapes of cell, for 120 donors and acceptors in r²SCAN, the dopant's effect on the Fermi level differed by a median of 0.006 eV (2% of its depth), and for one in ten by over 0.04 eV (9%). Its effect on the mass differed by under 4% of the mass for nine in ten.", "HSE06, a screened hybrid": {"k_mesh": "2×2×2, shifted off Γ", "spin": "It was run without spin.", "outcome": "Each dopant gives 1 free hole to the host's valence band, or 1.4×10²¹ cm⁻³.", "undoped_gap_eV": 2.266, "gap_change_eV": -0.074, "conduction_edge": {"shift_eV": 0.097, "weight_kept_percent": 99, "on_the_dopant_percent": 3.2}, "valence_edge": {"shift_eV": 0.172, "weight_kept_percent": 93, "on_the_dopant_percent": 4.9}, "next_valleys": [{"band": "conduction", "at": "0.21 of the way from Γ to Z", "from_the_edge_when_undoped_eV": 0.135, "change_eV": 0.005}, {"band": "conduction", "at": "R", "from_the_edge_when_undoped_eV": 0.323, "change_eV": 0.022}], "free_holes": {"with_the_dopant": {"fermi_level_below_the_valence_edge_eV": 0.287, "fermi_level_below_the_conduction_edge_eV": 2.478, "optical_mass_in_electron_masses": 0.687, "unscreened_plasma_energy_eV": 1.65}, "undoped_in_a_uniform_background": {"gap_change_eV": 0.011, "fermi_level_below_the_valence_edge_eV": 0.317, "optical_mass_in_electron_masses": 0.659, "unscreened_plasma_energy_eV": 1.69}, "undoped_with_rigid_bands": {"fermi_level_below_the_valence_edge_eV": 0.306, "optical_mass_in_electron_masses": 0.662, "optical_mass_by_axis": {"across c": 0.651, "along c": 0.685}, "unscreened_plasma_energy_eV": 1.68, "states_at_the_fermi_level_per_eV_cm3": 9e+21}}, "band_at_the_fermi_surface": {"slope_over_the_undoped_band's": 0.96, "at_each_pair_of_k_points": [1.06, 0.92, 0.93, 0.98], "with_only_the_seven_nearest_put_down_to_the_array": 0.96, "with_the_array's_own_slowing": 0.86, "weight_kept_percent": 77, "on_the_dopant_percent": 6.6, "mostly_in_its_shell": "p", "on_the_replaced_atom_when_undoped_percent": 2.2}, "scattering_potential_for_holes_eV_ang3": 81.0}, "r²SCAN, a meta-GGA": {"k_mesh": "6×6×6, shifted off Γ", "spin": "It was started with a moment, and lost it.", "outcome": "Each dopant gives 1 free hole to the host's valence band, or 1.4×10²¹ cm⁻³.", "undoped_gap_eV": 1.919, "gap_change_eV": -0.04, "conduction_edge": {"shift_eV": 0.113, "weight_kept_percent": 99, "on_the_dopant_percent": 3.1}, "valence_edge": {"shift_eV": 0.152, "weight_kept_percent": 92, "on_the_dopant_percent": 5.4, "split_between": [{"shift_eV": -0.476, "weight_percent": 7}, {"shift_eV": 0.152, "weight_percent": 92}]}, "next_valleys": [{"band": "conduction", "at": "0.21 of the way from Γ to Z", "from_the_edge_when_undoped_eV": 0.133, "change_eV": 0.004}, {"band": "conduction", "at": "R", "from_the_edge_when_undoped_eV": 0.264, "change_eV": 0.015}], "free_holes": {"with_the_dopant": {"fermi_level_below_the_valence_edge_eV": 0.267, "fermi_level_below_the_conduction_edge_eV": 2.146, "optical_mass_in_electron_masses": 0.73, "unscreened_plasma_energy_eV": 1.6}, "undoped_in_a_uniform_background": {"gap_change_eV": 0.054, "fermi_level_below_the_valence_edge_eV": 0.294, "optical_mass_in_electron_masses": 0.697, "unscreened_plasma_energy_eV": 1.64}, "undoped_with_rigid_bands": {"fermi_level_below_the_valence_edge_eV": 0.297, "optical_mass_in_electron_masses": 0.688, "optical_mass_by_axis": {"across c": 0.674, "along c": 0.718}, "unscreened_plasma_energy_eV": 1.65, "states_at_the_fermi_level_per_eV_cm3": 9.4e+21}, "rigid_bands'_change_with_spin_orbit_coupling": {"fermi_level's_depth_eV": 0.026, "optical_mass_percent": 4}}, "band_at_the_fermi_surface": {"slope_over_the_undoped_band's": 0.94, "at_each_pair_of_k_points": [1.0, 0.93, 0.92, 0.95], "with_only_the_seven_nearest_put_down_to_the_array": 0.94, "with_the_array's_own_slowing": 0.84, "weight_kept_percent": 76, "on_the_dopant_percent": 7.2, "mostly_in_its_shell": "p", "on_the_replaced_atom_when_undoped_percent": 2.2}, "scattering_potential_for_holes_eV_ang3": 77.0}, "TASK, a meta-GGA made for band gaps": {"k_mesh": "6×6×6, shifted off Γ", "spin": "It was started with a moment, and lost it.", "outcome": "Each dopant gives 1 free hole to the host's valence band, or 1.4×10²¹ cm⁻³.", "undoped_gap_eV": 2.309, "gap_change_eV": -0.019, "conduction_edge": {"shift_eV": 0.145, "weight_kept_percent": 97, "on_the_dopant_percent": 3.2}, "valence_edge": {"shift_eV": 0.164, "weight_kept_percent": 92, "on_the_dopant_percent": 5.6, "split_between": [{"shift_eV": -0.5, "weight_percent": 8}, {"shift_eV": 0.165, "weight_percent": 91}]}, "next_valleys": [{"band": "conduction", "at": "0.21 of the way from Γ to Z", "from_the_edge_when_undoped_eV": 0.373, "change_eV": -0.023}, {"band": "conduction", "at": "R", "from_the_edge_when_undoped_eV": 0.367, "change_eV": -0.018}], "free_holes": {"with_the_dopant": {"fermi_level_below_the_valence_edge_eV": 0.273, "fermi_level_below_the_conduction_edge_eV": 2.563, "optical_mass_in_electron_masses": 0.717, "unscreened_plasma_energy_eV": 1.62}, "undoped_in_a_uniform_background": {"gap_change_eV": 0.035, "fermi_level_below_the_valence_edge_eV": 0.303, "optical_mass_in_electron_masses": 0.678, "unscreened_plasma_energy_eV": 1.66}, "undoped_with_rigid_bands": {"fermi_level_below_the_valence_edge_eV": 0.307, "optical_mass_in_electron_masses": 0.671, "optical_mass_by_axis": {"across c": 0.656, "along c": 0.701}, "unscreened_plasma_energy_eV": 1.67, "states_at_the_fermi_level_per_eV_cm3": 9e+21}}, "band_at_the_fermi_surface": {"slope_over_the_undoped_band's": 0.93, "at_each_pair_of_k_points": [0.99, 0.92, 0.91, 0.94], "with_only_the_seven_nearest_put_down_to_the_array": 0.93, "with_the_array's_own_slowing": 0.83, "weight_kept_percent": 75, "on_the_dopant_percent": 7.4, "mostly_in_its_shell": "p", "on_the_replaced_atom_when_undoped_percent": 2.1}, "scattering_potential_for_holes_eV_ang3": 84.0, "notes": ["This method puts another state lowest at the conduction edge's k-point than the others do, so its edge and its change of gap are that state's."]}, "LAK, a meta-GGA made for gaps and bonding": {"k_mesh": "6×6×6, shifted off Γ", "spin": "It was started with a moment, and lost it.", "outcome": "Each dopant gives 1 free hole to the host's valence band, or 1.4×10²¹ cm⁻³.", "undoped_gap_eV": 2.322, "gap_change_eV": -0.052, "conduction_edge": {"shift_eV": 0.114, "weight_kept_percent": 99, "on_the_dopant_percent": 3.0}, "valence_edge": {"shift_eV": 0.166, "weight_kept_percent": 90, "on_the_dopant_percent": 5.9, "split_between": [{"shift_eV": -0.442, "weight_percent": 9}, {"shift_eV": 0.166, "weight_percent": 90}]}, "next_valleys": [{"band": "conduction", "at": "0.21 of the way from Γ to Z", "from_the_edge_when_undoped_eV": 0.137, "change_eV": -0.003}, {"band": "conduction", "at": "R", "from_the_edge_when_undoped_eV": 0.324, "change_eV": 0.002}], "free_holes": {"with_the_dopant": {"fermi_level_below_the_valence_edge_eV": 0.249, "fermi_level_below_the_conduction_edge_eV": 2.519, "optical_mass_in_electron_masses": 0.776, "unscreened_plasma_energy_eV": 1.55}, "undoped_in_a_uniform_background": {"gap_change_eV": 0.048, "fermi_level_below_the_valence_edge_eV": 0.279, "optical_mass_in_electron_masses": 0.735, "unscreened_plasma_energy_eV": 1.6}, "undoped_with_rigid_bands": {"fermi_level_below_the_valence_edge_eV": 0.282, "optical_mass_in_electron_masses": 0.727, "optical_mass_by_axis": {"across c": 0.715, "along c": 0.752}, "unscreened_plasma_energy_eV": 1.61, "states_at_the_fermi_level_per_eV_cm3": 9.7e+21}}, "band_at_the_fermi_surface": {"slope_over_the_undoped_band's": 0.94, "at_each_pair_of_k_points": [1.0, 0.92, 0.91, 0.94], "with_only_the_seven_nearest_put_down_to_the_array": 0.93, "with_the_array's_own_slowing": 0.82, "weight_kept_percent": 73, "on_the_dopant_percent": 7.8, "mostly_in_its_shell": "p", "on_the_replaced_atom_when_undoped_percent": 2.2}, "scattering_potential_for_holes_eV_ang3": 83.0}, "agreement": "The methods agree on the number of free carriers. At the undoped lattice the gap narrows in HSE06, r²SCAN, TASK and LAK. Against the rigid bands', the optical mass changes by no more than 8% in HSE06, r²SCAN, TASK and LAK."}, "run_times": ["PBEsol relaxation of a doped cell in VASP, 6 runs (64 atoms): 225 to 498 s each on 8 vCPUs (AMD EPYC, Intel Xeon).", "r²SCAN relaxation of a doped cell in VASP, 2 runs (64 atoms): 739 to 2,593 s each on 32 vCPUs (AMD EPYC).", "r²SCAN relaxation of a doped cell in VASP (32 atoms): 742 s on 8 vCPUs (AMD EPYC).", "r²SCAN bands of the doped cell in VASP (32 atoms): 487 s on 16 vCPUs (AMD EPYC).", "r²SCAN relaxation of a doped cell in VASP (32 atoms): 141 s on 16 vCPUs (AMD EPYC).", "r²SCAN stress of the doped cell in VASP (32 atoms): 1,417 s on 16 vCPUs (Intel Xeon).", "r²SCAN stress of the undoped cell in VASP (32 atoms): 727 s on 16 vCPUs (Intel Xeon).", "r²SCAN bands of the doped cell in VASP (32 atoms): 1,574 s on 32 vCPUs (AMD EPYC).", "r²SCAN bands of the undoped cell in VASP (32 atoms): 711 s on 16 vCPUs (Intel Xeon).", "r²SCAN bands of the undoped cell with carriers in a uniform background in VASP (32 atoms): 611 s on 16 vCPUs (Intel Xeon).", "TASK bands of the doped cell in VASP (32 atoms): 700 s on 32 vCPUs (AMD EPYC).", "TASK bands of the undoped cell in VASP (32 atoms): 787 s on 16 vCPUs (AMD EPYC).", "TASK bands of the undoped cell with carriers in a uniform background in VASP (32 atoms): 755 s on 16 vCPUs (AMD EPYC).", "LAK bands of the doped cell in VASP (32 atoms): 735 s on 32 vCPUs (AMD EPYC).", "LAK bands of the undoped cell in VASP (32 atoms): 951 s on 16 vCPUs (Intel Xeon).", "LAK bands of the undoped cell with carriers in a uniform background in VASP (32 atoms): 776 s on 16 vCPUs (AMD EPYC).", "HSE06 bands of the doped cell in VASP (32 atoms): 1,046 s on 32 vCPUs (AMD EPYC).", "HSE06 bands of the undoped cell in VASP (32 atoms): 1,150 s on 32 vCPUs (AMD EPYC).", "HSE06 bands of the undoped cell with carriers in a uniform background in VASP (32 atoms): 1,202 s on 32 vCPUs (AMD EPYC)."]}